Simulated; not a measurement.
{"step": "Al(C2H5)2Cl* → Al(C2H5)Cl* + C2H5*", "face": "θ-CuAl₂(001)", "about": "Part of a network of reactions for the thermal atomic layer deposition of CuAl2 on itself. The slab was cut from the crystal at rev-vdW-DF2's lattice (a = 6.044, c = 4.870 Å), and is 7.1 Å thick, with its lowest 55% of atoms held and Al outermost. In rev-vdW-DF2 it had the lowest surface energy of 29 endings of 9 low-index faces that aren't polar, each in its smallest cell, at chemical potentials midway between those of the film's equilibria with its two neighbouring solids. In rev-vdW-DF2's tests of this slab with Cl, CO and an adatom, a finer k-mesh than the energies' moved an energy of adsorption by up to 0.07 eV (5.8%), a wider cell (where the site was the same) by 0.02 eV (1.8%), and more held layers by 0.10 eV (8.0%), where the percentages are of those energies' mean size. The film is taken to be this form of the crystal, though it may grow in another, or be amorphous.", "method": "Plane-wave PAW DFT in our DFT code. rev-vdW-DF2 made the structures and vibrations, from starts that learned potentials proposed, and r²SCAN+rVV10, optB88-vdW and RPBE are single points on those structures. optB88-vdW is close kin to rev-vdW-DF2, so their agreement shows little, and RPBE has no dispersion, so it binds large fragments too weakly. A star marks what is adsorbed. Each fragment is alone in its cell on a clean face, where a film that grows is crowded and rough. Energies are electronic, with no zero-point energy unless they say so. The slab is Al64Cu24, with its lowest 48 atoms held, in a cell of 1.46 nm² by 25 Å, with a dipole correction. Its k-mesh is 3×3 for structures and 3×3 for energies, which are extrapolated from a Gaussian smearing of 0.2 eV. Each energy had a search for lower electronic states. rev-vdW-DF2's also tested for a magnet, and the other methods have spin only where it found one. Wavenumbers are with the slab held still, so by the reduced mass the stretch of a bond to one of its atoms is too low, by up to about half where that atom is much the lighter. Reactants and products are each at their lowest found, and apart, from runs that aren't among those timed here. Free molecules and solids were relaxed in rev-vdW-DF2 too, in cells and meshes of their own, and each method has one cutoff for them and the slab. Atoms count as bonded within 1.22 times the sum of their covalent radii plus 0.1 Å, and hollows of different stacking aren't told apart.", "search": "The learned potential PET-MAD began 18 scans and 40 guesses with the bonds half made, and refined the lowest, which it also tried at 24 other places. Another learned potential climbed from 32 copies of the lowest tops. DFT tried 4 of the lowest paths, and a lower one may exist. Moves between sites and conformers are taken to be faster than the step. One calculator jumped between all these structures, which is the likely cause of any warning on its trajectory's energy.", "known_errors": ["Against 15 barriers of small molecules on Ru, Rh, Ir and NiAl, derived from measurements (three are those of functionals that match molecular beams, one of them RPBE), the mean absolute error was 0.41 eV (46% of the mean size) in rev-vdW-DF2, 0.50 (55%) in r²SCAN+rVV10, 0.35 (39%) in optB88-vdW and 0.16 (18%) in RPBE. On average rev-vdW-DF2 put the 7 from the gas 0.56 eV (77%) too low, the 5 splittings on the surface 0.29 eV (31%) too low and the 3 recombinations 0.28 eV (22%) too high. In rev-vdW-DF2, 29 differences between them of over 0.2 eV (0.87 on average) were 58% off, and 86% had the right sign. So rev-vdW-DF2 missed our pass mark (0.2 eV and 25%, with differences under 50% off and 85% right in sign). RPBE met it. Trends between faces are barely tested. No measured case had a halogen, a precursor or a large ligand, or was on Mo or a silicide.", "In all 26 whole reactions that were checked against tabulated enthalpies (of metal halides, carbonyls and RuO₄), all four methods put the way from the gaseous precursor to the film too far uphill, by a mean 1.6 to 1.9 eV a molecule (47% to 57% of the mean size). Their spread doesn't show this error, and how it's shared among the steps is unknown.", "A random 162 steps were searched again on PET-MAD alone, about three times as hard and from another seed. In rev-vdW-DF2 its top was over 0.1 eV lower (about 14% of a typical barrier) in 24, and that much higher in 11. Only 10 of the lower ones were converged saddles that lead to the products, and those were at most 0.5 eV lower.", "As a test of the program alone, VASP made r²SCAN+rVV10 single points on the same structures for 1099 steps of smaller fragments without spin. Its barriers differed from our DFT code's by a mean 0.004 eV (0.6% of their mean size), and by at most 0.03."], "outcome": "The top is a saddle that was converged on DFT's forces, with a negative curvature along its mode. DFT relaxations from its two sides gave the structures before and after it. Those could stop at 0.05 eV/Å, so either may be a shelf and no true minimum.", "top_above_the_reactants_eV": {"rev-vdW-DF2": 0.33, "r²SCAN+rVV10": 0.27, "optB88-vdW": 0.4, "RPBE": 0.49, "range": "0.22 eV, 59% of their mean size (0.13 eV without RPBE)"}, "top_above_the_free_molecule_eV": {"rev-vdW-DF2": -1.17, "r²SCAN+rVV10": -1.32, "optB88-vdW": -1.18, "RPBE": -0.01, "range": "1.31 eV, 142% of their mean size (0.15 eV without RPBE)", "signs": "too near zero to tell"}, "reaction_energy_eV": {"rev-vdW-DF2": -0.11, "r²SCAN+rVV10": -0.03, "optB88-vdW": -0.17, "RPBE": -0.28, "range": "0.25 eV, 169% of their mean size (0.14 eV without RPBE)", "signs": "too near zero to tell"}, "rates": {"about": "By transition-state theory, at kT/h over the highest in free energy of the top and the two sides, with no tunnelling, diffusion or count of equivalent paths. Where two fragments meet, a constant is per site, and is to be multiplied by both coverages. The adsorbate's atoms vibrate harmonically on a rigid slab, with imaginary modes and those under 50 cm⁻¹ raised to that, which understates the entropy of what is loosely bound.", "°C": [200, 300, 400], "forward": {"rev-vdW-DF2_zero_point_change_to_the_top_eV": -0.01, "rev-vdW-DF2_prefactor_over_the_top_at_300_°C_per_s": "3.0e+11", "log10_rate_constant_per_s": {"rev-vdW-DF2": [8.0, 8.6, 9.1], "r²SCAN+rVV10": [8.7, 9.2, 9.5], "optB88-vdW": [7.3, 8.0, 8.5], "RPBE": [6.4, 7.3, 7.9], "range": [2.3, 1.9, 1.6], "range_without_RPBE": [1.4, 1.2, 1.0]}}, "backward": {"rev-vdW-DF2_zero_point_change_to_the_top_eV": -0.01, "rev-vdW-DF2_prefactor_over_the_top_at_300_°C_per_s": "5.1e+11", "log10_rate_constant_per_s": {"rev-vdW-DF2": [7.1, 7.9, 8.5], "r²SCAN+rVV10": [8.7, 9.2, 9.6], "optB88-vdW": [5.7, 6.8, 7.5], "RPBE": [3.7, 5.1, 6.1], "range": [5.0, 4.1, 3.5], "range_without_RPBE": [3.0, 2.4, 2.1]}}, "from_the_gas": {"about": "Of an ideal gas that is trapped at every collision, and then either leaves or takes this step, on 15 sites a nm².", "collisions_per_site_and_s_at_10_Pa": [7400.0, 6700.0, 6200.0], "log10_chance_per_collision": {"rev-vdW-DF2": [0.0, 0.0, 0.0], "r²SCAN+rVV10": [0.0, 0.0, 0.0], "optB88-vdW": [0.0, 0.0, 0.0], "RPBE": [-6.1, -6.0, -5.8], "range": [6.1, 6.0, 5.8], "range_without_RPBE": [0.0, 0.0, 0.0]}}}, "in_rev-vdW-DF2": {"apart": {"Al(C2H5)2Cl*": "Al to 2 Al; Cl to 1 Al", "Al(C2H5)Cl*": "Al to 2 Al; Cl to 1 Al", "C2H5*": "C to 1 Al"}, "along_the_path": {"before": {"eV_against_the_top_on_the_structures_mesh": -0.06, "parting_Al1–C9_Å": 2.17, "bonded": "Al to 3 Al and 1 Cu; C to 1 Al; Cl to 1 Al"}, "top": {"eV_against_the_top_on_the_structures_mesh": 0.0, "parting_Al1–C9_Å": 2.65, "bonded": "Al to 4 Al and 1 Cu; C to 1 Al; Cl to 1 Al"}, "after": {"eV_against_the_top_on_the_structures_mesh": -0.07, "parting_Al1–C9_Å": 3.35, "bonded": "Al to 4 Al and 1 Cu; C to 1 Al; Cl to 1 Al"}}, "at_the_top": {"bonds_to_the_slab_Å": {"Al1–Cu(s)": [2.51], "Al1–Al(s)": [2.77, 2.85, 2.89, 3.02], "C9–Al(s)": [2.09], "Cl16–Al(s)": [2.39]}, "own_bonds_Å": {"Al1–C2": 2.0, "C2–C5": 1.53, "C9–C12": 1.53, "Al1–Cl16": 2.37}, "bader_charge_e": -0.67, "bader_charges_e": {"Al1": 1.66, "C2": -0.63, "C5": 0.03, "C9": -0.72, "C12": 0.02, "Cl16": -0.88}, "work_function_eV": {"clean": 4.06, "with_it": 4.0}, "d_band_centre_of_the_bonded_atoms_when_clean_eV": -3.8, "largest_move_of_a_slab_atom_Å": 0.52, "wavenumbers_cm-1": "83i 45 66 81 93 98 117 138 161 168 201 206 231 246 249 298 375 519 554 585 876 896 934 935 990 1000 1151 1157 1195 1209 1350 1354 1382 1391 1424 1429 1437 1442 2857 2892 2901 2911 2941 2945 2959 2963 2974 2989", "structure_Å": "Al1 0.00 0.00 1.70; C2 1.03 0.44 3.35; H3 0.28 0.71 4.11; H4 1.45 -0.53 3.67; C5 2.14 1.49 3.32; H6 2.95 1.20 2.62; H7 1.78 2.48 2.98; H8 2.60 1.63 4.31; C9 -2.11 1.41 2.46; H10 -1.83 0.60 3.15; H11 -3.22 1.34 2.50; C12 -1.66 2.75 3.02; H13 -2.10 3.60 2.46; H14 -1.97 2.88 4.07; H15 -0.57 2.88 2.98; Cl16 -1.20 -1.88 2.51; Cu(s) -0.18 -0.18 -0.79; Al(s) 0.78 2.09 -0.07; Al(s) 2.02 -1.22 0.04; Al(s) -2.21 1.05 0.40; Al(s) -1.15 -2.33 0.17"}}, "notes": ["No barrier was sought between the gas and its adsorbed state."], "run_times": ["a search for a fragment's poses with the learned potential PET-MAD (104 atoms): 1,271 s on 16 vCPUs (Intel Xeon).", "a search for a step's saddles with the learned potential PET-MAD (104 atoms): 1,049 s on 16 vCPUs (AMD EPYC).", "rev-vdW-DF2 search for a saddle and its ends in our DFT code, with the learned potential PET-MAD choosing the steps, 2 runs (104 atoms): 675 to 1,275 s each on 16 vCPUs (AMD EPYC).", "rev-vdW-DF2 relaxation of a slab in our DFT code (88 atoms): 45 s on 16 vCPUs (AMD EPYC).", "rev-vdW-DF2 single point on a slab in our DFT code, with a search for lower electronic states, 3 runs (88 to 104 atoms): 29 to 429 s each on 16 vCPUs (AMD EPYC).", "r²SCAN+rVV10 single point on a slab in our DFT code, with a search for lower electronic states, 2 runs (88 to 104 atoms): 112 to 329 s each on 16 vCPUs (AMD EPYC, Intel Xeon).", "optB88-vdW single point on a slab in our DFT code, with a search for lower electronic states, 2 runs (88 to 104 atoms): 32 to 66 s each on 16 vCPUs (AMD EPYC).", "RPBE single point on a slab in our DFT code, with a search for lower electronic states, 2 runs (88 to 104 atoms): 34 to 52 s each on 16 vCPUs (AMD EPYC).", "searches for saddles and their ends with a learned potential, and not DFT (104 atoms): 31 s on one shared H100.", "rev-vdW-DF2 force constants of an adsorbate by finite differences in our DFT code, 3 runs (104 atoms): 760 to 1,100 s each on 16 vCPUs (AMD EPYC)."]}